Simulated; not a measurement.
{"formula": "MgAl2TeSe3", "space_group": "P1", "property": "surface energy and band edges", "of": {"face": "(0 1 -1)", "terminations": ["Se, with Mg at 0.61 Å beneath it as cut", "Se, with Al at 0.47 Å beneath it as cut"]}, "method": {"name": "r²SCAN+rVV10 on a slab", "program": "dft"}, "notes": ["The cut breaks 2.7 Al–Se (2.40 Å) and 2.7 Mg–Se (2.58 Å) bonds per nm², for the two new faces together.", "The slab's two sides differ, so its energy and stress are their means, and any pair of numbers is in the order of the terminations.", "The slab is bare and stoichiometric. A learned potential (PET-OMat) chose its cut.", "The values leave out spin–orbit coupling.", "The remaining notes are on the crystal's structure and ground state.", "The gap in r²SCAN+rVV10 is typically 20 to 30% too narrow, by our tests."], "caution": "Some of these results are doubtful; see the notes after them.", "values": {"mean_surface_energy_J_per_m2": null, "ionisation_energy_eV": null, "electron_affinity_eV": null}, "structure": {"cell": {"a": 5.813, "b": 5.918, "c": 6.777, "alpha": 114.17, "beta": 114.57, "gamma": 91.13}, "sites": [["Mg", "1a", 0, 0, 0], ["Al", "1a", 0.2155, 0.739, 0.4786], ["Al", "1a", 0.4734, 0.5148, 0.9916], ["Te", "1a", 0.5923, 0.1392, 0.7078], ["Se", "1a", 0.1052, 0.6082, 0.7261], ["Se", "1a", 0.372, 0.4054, 0.2553], ["Se", "1a", 0.8476, 0.8663, 0.2523]], "relaxed_in": "r²SCAN+rVV10", "starting_structure": "a calculated one from the Open Quantum Materials Database", "slab": {"atoms": 28, "thickness_A": 20.6, "surface_cell": {"a": 5.81, "b": 6.91, "gamma": 114.6}}}, "ground_state": {"method": "r²SCAN+rVV10", "program": "dft", "energy_above_hull_meV_per_atom": 11, "magnetic_order": "none"}, "notes_on_the_results": {"notes": ["As cut, the slab has an electric field inside, from a polar cut or from charge that passes between its sides, and it wasn't relaxed. Another termination of this face needn't have one. Such a field tilts a slab's levels, and makes its energy depend on its thickness. So its figures are unreliable, and none is given as a value."], "on_the_method": {"known_error": "None applies, since it gives no value."}}, "run_times": {"this_property": ["The learned potential PET-OMat, first guess at the structure, which DFT may not use (7 atoms): 10 s on 4 vCPUs (AMD EPYC).", "The learned potential PET-OMat, screening and relaxations of candidate slabs, 6 runs (at most 128 atoms): from 37 s (1 face) to 3.0 min (12 faces) on 16 vCPUs, summing to 8.4 min.", "r²SCAN+rVV10 single point, 28 runs: from 8 s (14 atoms, 40 k-points) to 3.8 min (56 atoms, 50 k-points, cell with vacuum) on 16 vCPUs (AMD EPYC), summing to 26 min.", "r²SCAN+rVV10 single point, 5 runs (7 atoms): from 8 s (54 k-points) to 14 s (60 k-points) on 4 vCPUs (AMD EPYC), summing to 52 s.", "r²SCAN+rVV10 relaxation in a fixed cell, 2 runs (6 k-points, cell with vacuum): 46 s (42 atoms, 7 steps) and 2.3 min (56 atoms, 11 steps) on 16 vCPUs (AMD EPYC).", "r²SCAN+rVV10 single point with band energies (56 atoms, 8 k-points, bands at 22 k-points, cell with vacuum): 1.9 min on 16 vCPUs (AMD EPYC).", "r²SCAN+rVV10 single point with band energies, 2 runs (7 atoms, bands at 1 k-point): 12 s (45 k-points) and 15 s (4×4×4 k-mesh) on 4 vCPUs (AMD EPYC).", "HSE06 single point with band energies (7 atoms, 4×4×4 k-mesh, bands at 1 k-point): 26 s on 16 vCPUs (AMD EPYC).", "HSE06 single point (42 atoms, 6 k-points, cell with vacuum): 2.5 min on 16 vCPUs (AMD EPYC).", "Together these used 11 vCPU-hours.", "These runs were for 9 cuts of its faces together."]}}